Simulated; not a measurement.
{"fragment": "Ti(N(CH3)2)4", "formula": "TiC8H24N4", "covered_by": "Cl*, 16 in the cell, or 8.8 a nm²", "face": "C54-TiSi₂(111)", "about": "Part of a network of reactions for the thermal atomic layer deposition of TiSi2 on itself. The slab was cut from the crystal at rev-vdW-DF2's lattice (a = 4.805, b = 8.267, c = 8.541 Å), and is 6.9 Å thick, with its lowest 42% of atoms held and Si outermost. In rev-vdW-DF2 it had the lowest surface energy of 26 endings of 9 low-index faces that aren't polar, each in its smallest cell, at chemical potentials midway between those of the film's equilibria with its two neighbouring solids. In rev-vdW-DF2's tests of this slab with Cl, CO and an adatom, a finer k-mesh than the energies' moved an energy of adsorption by up to 0.01 eV (1.1%), a wider cell (where the site was the same) by 0.006 eV (0.5%), and more held layers by 0.04 eV (3.5%), where the percentages are of those energies' mean size. The film is taken to be this form of the crystal, though it may grow in another, or be amorphous.", "method": "Plane-wave PAW DFT in our DFT code. rev-vdW-DF2 made the structures and vibrations, from starts that learned potentials proposed, and r²SCAN+rVV10, optB88-vdW and RPBE are single points on those structures. optB88-vdW is close kin to rev-vdW-DF2, so their agreement shows little. RPBE has no dispersion, so it binds large fragments too weakly, to the slab and to each other. A star marks what is adsorbed. Energies are electronic, with no zero-point energy unless they say so. PET-MAD ran with D3 dispersion. The slab is Ti32Si64, with its lowest 40 atoms held, in a cell of 1.82 nm² by 30 Å, with a dipole correction. Its k-mesh is 2×2 shifted for structures and 2×2 shifted for energies, which are extrapolated from a Gaussian smearing of 0.2 eV. Each energy had a search for lower electronic states. rev-vdW-DF2's also tested for a magnet, and the other methods have spin only where it found one. In a bond or a structure the slab's atoms are marked (s) and the layer's (l), and z is from the slab's highest atom under the layer alone. Atoms count as bonded within 1.22 times the sum of their covalent radii plus 0.1 Å, and hollows of different stacking aren't told apart. Wavenumbers are with the slab held still, so by the reduced mass the stretch of a bond to one of its atoms is too low, by up to about half where that atom is much the lighter. The layer is held still too, so the stretch of a heavy atom's bond to one of its light atoms can be several times too low. The layer's copies are spectators, and whatever the equation names is added to them. Every structure has that same count, which stay whole on the slab but are arranged anew, and its energy is taken against the layer alone, as its own search arranged it, which needn't be the lowest way. What is added can squeeze the spectators into the rest of a small cell, which can cost more than on a wide face at this coverage. Only a metal atom that is added, bare or in a complex, may bond to spectators, and not if one of its ligands is their like. Any other bond to one counts as another species, and so as another step. Whether such a layer would form, or last at a process's temperature, isn't tested here.", "the_layer_alone_in_rev-vdW-DF2": {"copies_by_their_bonds": {"Cl to 1 Si": 6, "Cl to 1 Si and 1 Ti": 6, "Cl to 2 Ti": 2, "Cl to 1 Si and 2 Ti": 2}, "it_rebuilds_the_face": "It moves atoms of the slab by up to about 1.2 Å."}, "known_errors": ["Against 9 binding energies of H, O and small molecules on Ru, Rh and Ir, derived from measurements, the mean absolute error was 0.33 eV (29% of the mean size) in rev-vdW-DF2, 0.49 (43%) in r²SCAN+rVV10, 0.33 (29%) in optB88-vdW and 0.29 (25%) in RPBE. In rev-vdW-DF2, all of them were too strong. RPBE's error is mostly that of NH₃ and two alkanes, which it binds too weakly or not at all. In rev-vdW-DF2, 7 differences between them of over 0.2 eV (0.61 on average) were 25% off, and 100% had the right sign. So rev-vdW-DF2 missed our pass mark (0.2 eV and 25%, with differences under 50% off and 85% right in sign). Trends between faces are barely tested. No measured case had a halogen, a precursor or a large ligand, or was on Mo or a compound.", "In all 26 whole reactions that were checked against tabulated enthalpies (of metal halides, carbonyls and RuO₄), all four methods put the way from the gaseous precursor to the film too far uphill, by a mean 1.6 to 1.9 eV a molecule (47% to 57% of the mean size). Their spread doesn't show this error, and how it's shared among the steps is unknown.", "That check is of clean faces. Among spectators only two values were checked, water's binding among O on Ru and CO's barrier to burning among O on Rh (with 0.44 of a layer, against the measured 0.5), and the mean absolute error was 0.18 eV (20% of the mean size) in rev-vdW-DF2, 0.33 (37%) in r²SCAN+rVV10, 0.18 (21%) in optB88-vdW and 0.27 (30%) in RPBE. These are too few for a pass.", "A lower arrangement may exist. A fragment that is no step's reactant has seldom had such a start.", "Of 161 random states and tops on covered faces, a search twice as long from another seed found one lower by over 0.1 eV for 29 (18%), by 1.12 eV at most, and only a higher one for 25. It found one for 1 of the 2 that had none.", "In 14 random cases with no spin in the narrower cells, VASP's r²SCAN+rVV10 gave the saddles' heights over their two ends within 0.008 eV of this program's on average (1.0% of their mean size), and 0.04 eV at worst."], "search": "The learned potential PET-MAD relaxed 56 starts, and then 32 changes to the lowest. The starts brought the free molecule down onto the layer or into a hole in it, or took its poses from the clean face, so a lower form may lie behind a barrier. One more had DFT's state on the clean face, held while the spectators settled. Some were set aside, as one of the slab's atoms left its site (6 starts); it broke up (1 start). Another learned potential relaxed the lowest again. DFT relaxed 5 of the proposed structures.", "reaction": "Ti(N(CH3)2)4(g) → Ti(N(CH3)2)4*", "its_energy_eV": {"covered": {"rev-vdW-DF2": -0.76, "r²SCAN+rVV10": -0.71, "optB88-vdW": -1.09, "RPBE": 0.26, "range": "1.35 eV, 191% of their mean size (0.38 eV without RPBE)", "signs": "differ, but only by RPBE's"}, "clean": {"rev-vdW-DF2": -1.86, "r²SCAN+rVV10": -2.03, "optB88-vdW": -1.98, "RPBE": 0.38}}, "in_rev-vdW-DF2": {"bonded": "it lies clear of the slab", "bonded_on_the_clean_face": "Ti to 2 Si and 1 Ti; N to 1 Si (×2)", "bonds_to_the_slab_Å": "none, and the nearest contact is 3.93 Å", "own_bonds_Å": {"Ti1–N6": 1.91, "C2–N6": 1.45, "N6–C7": 1.45, "Ti1–N15": 1.9, "C11–N15": 1.45, "N15–C16": 1.45, "Ti1–N24": 1.97, "C20–N24": 1.45, "N24–C25": 1.45, "Ti1–N33": 1.93, "C29–N33": 1.45, "N33–C34": 1.45}, "bader_charge_e": 0.35, "bader_charges_e": {"Ti1": 1.97, "C2": 0.35, "N6": -1.11, "C7": 0.33, "C11": 0.33, "N15": -1.12, "C16": 0.35, "C20": 0.35, "N24": -1.09, "C25": 0.35, "C29": 0.34, "N33": -1.11, "C34": 0.34}, "work_function_eV": {"the_layer_alone": 5.46, "with_it": 4.61}, "moment_of_the_cell_μB": 0.26, "wavenumbers_cm-1": "22 25 37 42 43 49 58 81 88 91 94 98 109 112 129 137 163 167 184 196 201 203 206 218 229 231 261 275 286 294 303 304 332 343 349 514 533 551 586 922 927 933 955 1037 1038 1040 1042 1049 1050 1051 1056 1088 1091 1096 1103 1142 1147 1150 1153 1212 1219 1231 1239 1381 1382 1384 1388 1402 1403 1406 1407 1408 1412 1416 1418 1421 1426 1429 1430 1431 1433 1434 1439 1450 1453 1454 1460 2844 2851 2856 2859 2859 2860 2864 2869 2870 2878 2898 2902 2904 2908 2916 2923 2955 2970 2982 2996 3015 3017 3018 3020", "to_the_nearest_spectators_Å": ["H31–Cl(l) 2.81", "H9–Cl(l) 2.90", "H4–Cl(l) 2.91"], "structure_Å": "Ti1 0.00 0.00 5.47; C2 -2.39 0.57 3.66; H3 -2.15 -0.43 3.27; H4 -2.34 1.28 2.81; H5 -3.44 0.57 4.01; N6 -1.47 0.95 4.71; C7 -1.76 2.26 5.26; H8 -1.04 2.52 6.05; H9 -1.72 3.05 4.49; H10 -2.77 2.29 5.71; C11 2.83 0.21 5.68; H12 3.53 0.05 4.84; H13 2.56 -0.79 6.08; H14 3.37 0.75 6.48; N15 1.64 0.93 5.26; C16 1.94 2.26 4.74; H17 1.01 2.76 4.43; H18 2.60 2.21 3.86; H19 2.44 2.88 5.51; C20 -1.76 -0.46 7.84; H21 -2.47 -0.50 7.00; H22 -1.79 -1.43 8.38; H23 -2.13 0.31 8.55; N24 -0.42 -0.15 7.38; C25 0.51 -0.01 8.48; H26 0.58 -0.94 9.08; H27 0.18 0.79 9.18; H28 1.51 0.25 8.12; C29 1.16 -2.42 4.01; H30 1.97 -1.71 3.79; H31 0.82 -2.85 3.06; H32 1.58 -3.26 4.61; N33 0.07 -1.77 4.70; C34 -1.06 -2.65 4.91; H35 -1.44 -3.03 3.94; H36 -0.78 -3.53 5.52; H37 -1.89 -2.14 5.41; Cl(l) 1.57 -3.03 0.35; Cl(l) -0.40 3.94 2.06; Cl(l) -3.45 0.23 0.33"}, "notes": ["Ti(N(CH3)2)4* is bound differently on the clean face (Ti to 2 Si and 1 Ti; N to 1 Si (×2)), so the two faces' values are of unlike states."], "doubts": ["Some of these results are doubtful; see the notes after them."], "notes_on_the_results": {"doubts": ["Ti(N(CH3)2)4*, with the layer, moves an atom of the slab by about 1.21 Å, so it doesn't simply lie on the face as that was cut.", "In rev-vdW-DF2 2 of 5 starts of Ti(N(CH3)2)4* didn't stay as they were. The lowest of those became Ti(N(CH3)2)3* + N(CH3)2*, 0.67 eV below the given state, which may be short-lived."]}, "run_times": ["a search for a fragment's layers with the learned potential PET-MAD (128 atoms): 3,250 s on 16 vCPUs (AMD EPYC).", "anneals by molecular dynamics, and relaxations with a learned potential, and not DFT (112 atoms): 88 s on one shared H100.", "relaxations with a learned potential, and not DFT, 2 runs (112 to 149 atoms): 1 to 3 s each on one shared H100.", "rev-vdW-DF2 relaxation of a slab in our DFT code, 9 runs (112 to 149 atoms): 82 to 1,130 s each on 16 vCPUs (AMD EPYC, Intel Xeon).", "rev-vdW-DF2 single point on a slab in our DFT code, with a search for lower electronic states, 4 runs (112 to 149 atoms): 50 to 822 s each on 16 vCPUs (AMD EPYC, Intel Xeon).", "a search for a fragment's poses with the learned potential PET-MAD (133 atoms): 2,240 s on 16 vCPUs (AMD EPYC).", "a search for a fragment's poses among spectators with the learned potential PET-MAD (149 atoms): 1,086 s on 16 vCPUs (AMD EPYC).", "a search for spectators' places around a held fragment with the learned potential PET-MAD (149 atoms): 708 s on 16 vCPUs (AMD EPYC).", "r²SCAN+rVV10 single point on a slab in our DFT code, with a search for lower electronic states, 2 runs (112 to 149 atoms): 157 to 278 s each on 16 vCPUs (AMD EPYC, Intel Xeon).", "optB88-vdW single point on a slab in our DFT code, with a search for lower electronic states, 2 runs (112 to 149 atoms): 35 to 87 s each on 16 vCPUs (AMD EPYC, Intel Xeon).", "RPBE single point on a slab in our DFT code, with a search for lower electronic states, 2 runs (112 to 149 atoms): 74 to 152 s each on 16 vCPUs (Intel Xeon).", "rev-vdW-DF2 force constants of an adsorbate by finite differences in our DFT code, 7 runs (149 atoms): 897 to 1,664 s each on 16 vCPUs (AMD EPYC, Intel Xeon)."]}